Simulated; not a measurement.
{"formula": "CaZnOSe", "space_group": "P6_3mc", "property": "second-order optical susceptibility", "method": {"name": "r²SCAN perturbation theory to third order, for the electrons at low frequency with the ions held", "program": "The DFT code, with our own scripts for the figures over directions", "known_error": "In our tests on 17 crystals with gaps over 1.5 eV in r²SCAN, a main entry was typically 15% from the one measured with infrared light and at worst 3 times it, in NaNO₂, and small entries were far rougher."}, "notes": ["The response has local fields but no excitons, and keeps r²SCAN's own gap, which is about 2.7 eV on its k-mesh, though a mesh can miss the band edges.", "d is half of χ⁽²⁾, in Voigt's notation with x along a and z along c. Symmetry, and Kleinman's at low frequency, gives the entries that aren't listed, and all change sign in the inverted crystal.", "A powder's d is Kurtz and Perry's root mean square over orientations, which ignores phase matching. The largest d is a size, without its sign.", "Miller's ratio is the powder's d over the cube of the mean linear susceptibility.", "r²SCAN can make the gap of an oxide of Zn far too narrow and the electrons' response too large, as in our tests it made ZnO's d₃₃ three times what Zu et al. (arXiv:2304.14532) measured.", "The remaining notes are on the crystal's structure and ground state.", "The gap in r²SCAN is typically 20 to 30% too narrow, by our tests."], "values": {"powder_d_pm_per_V": 3.93, "largest_d_with_pump_and_harmonic_polarised_alike_pm_per_V": 6.44, "light_polarised_for_that_d": "along c", "d_pm_per_V": {"d33": -6.44, "d31": -2.17}, "refractive_indices_for_light_polarised": {"across c": 2.276, "along c": 2.078}, "miller_ratio_pm_per_V": 0.067}, "structure": {"cell": {"a": 3.862, "c": 11.58}, "sites": [["Ca", "2b", "1/3", "2/3", 0], ["Zn", "2a", 0, 0, 0.2161], ["O", "2a", 0, 0, 0.0522], ["Se", "2b", "1/3", "2/3", 0.3035]], "relaxed_in": "r²SCAN", "starting_structure": "a calculated one, made by putting other elements into a structure from the Materials Project or the Crystallography Open Database and relaxing it with the learned potential PET-OMat"}, "ground_state": {"method": "r²SCAN", "program": "dft", "energy_above_hull_meV_per_atom": 24, "magnetic_order": "none"}, "run_times": {"this_property": ["r²SCAN DFPT Raman tensors and χ⁽²⁾ with their ground state (8 atoms, 72 k-points, 484-point k-mesh for the density and further k-points of its own for the field's response): 95 s on 16 vCPUs (AMD EPYC)."]}}